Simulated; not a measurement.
{"material": "Mo(110) on Si-ended Ti₃SiC₂(0001) (312 MAX structure)", "family": "metal films on conducting carbides and nitrides", "design": {"metal": "Mo(110)", "substrate": "Ti3SiC2(0001):Si"}, "interface": "Mo(110) on Si-ended Ti₃SiC₂(0001) (312 MAX structure)", "metal_structure": "bcc", "model": "A clean film on a clean face, at 0 K. It is strained to a common cell with at least six of its atoms to a layer, and never to a smaller one or a multiple of that, even where the two lattices match, so it usually meets the face at many different sites. The work of adhesion is the work to part them, or twice the metal's surface energy if that is less. The contact angle follows from it by the Young–Dupré equation.", "method": "r²SCAN+rVV10 with PAW at 450 eV, in the DFT code. The learned potential PET-MAD searched for the face's reconstruction and the film's placing, and DFT relaxed the lowest that it found, with the ceramic's lower half held and the film's outer layers rigid. There is no dipole correction. Each material's crystal and surface energy, and an insulator's band edges, were calculated once beforehand, and aren't among this design's timed runs.", "check_against_measurements": {"summary": "The work of adhesion was compared with published wetting, mostly read at second hand (Samsonov 1980, Xiao 1996, Nicholas 1998, Frage 2002, and others). Nearly all is of liquid drops, whose works were divided by 0.78, the median ratio of the liquids' measured tensions to the calculated surface energies. Only six pairs on these crystals were scored, too few for a verdict. Changes between Ag, Cu, Co and Ni on TiN were 0.89 J/m² off, against 1.68 for predicting none. The one change of substrate was 2.7 J/m² off, against a single doubtful angle for Co on ZrN, so the least change is supported only for a change of metal. On TiN and TiC, Ag, Cu, Co and Sn came out 0.5 to 1.2 J/m² too high. Pairs that reacted in the laboratory or were disputed were left out, though some are allowed here, such as Co on TiC. The angle was not scored, and the height is unchecked. Those six are all on the rock salt structure. Two that were found later, Cu on Mo₂C and Ag on Ti₂SnC, were missed by 0.1 and 0.2 J/m². The second was calculated to wet fully, so its value is just twice silver's surface energy. The other structures are unchecked, as are films of Sb, Bi and compounds.", "properties": {"work of adhesion": {"bar": "missed, with an error in a change of 1.30 J/m² where at most 0.45 was allowed, on 4 independent changes where 8 were needed", "least_change_taken_as_resolved": "1.5 J/m²"}}}, "warnings": ["This face's ending names its highest atoms, or an ionic crystal's highest cation, which needn't make up its whole outer plane."], "work_of_adhesion_J_per_m2": 4.85, "work_to_part_J_per_m2": 4.85, "work_to_part_before_sides_relax_J_per_m2": 5.35, "work_to_part_by_PET_MAD_J_per_m2": 4.73, "given_back_as_sides_relax_J_per_m2": {"film": 0.09, "ceramic": 0.41}, "contact_angle_degrees": 64, "metal_surface_energy_J_per_m2": 3.37, "ceramic_surface_energy_mean_of_both_faces_J_per_m2": 3.21, "first_layer_above_highest_ceramic_atom_angstrom": 2.01, "first_layer_to_nearest_ceramic_atom": {"Mo–Ti": {"least_angstrom": 4.14, "mean_angstrom": 4.32, "film_atoms": 6, "film_atoms_near_the_least": 5, "near_means_within_angstrom": 0.35}, "Mo–C": {"least_angstrom": 5.23, "mean_angstrom": 5.38, "film_atoms": 6, "film_atoms_near_the_least": 6, "near_means_within_angstrom": 0.35}, "Mo–Si": {"least_angstrom": 2.43, "mean_angstrom": 2.55, "film_atoms": 6, "film_atoms_near_the_least": 6, "near_means_within_angstrom": 0.35}}, "in_the_top_angstrom_of_a_cell_of_the_bare_face": "1 Si", "area_angstrom2": 40.6, "film_principal_strains": [-0.006, -0.0261], "angle_as_laid_between_film_shortest_in_plane_bond_and_face_shortest_repeat_degrees": 19.1, "k_mesh": [5, 3, 1], "crystals": ["Ti₃SiC₂ is indexed in P63/mmc, with a = 3.062 Å, c = 17.650 Å, as DFT relaxed it. It started from the Crystallography Open Database's entry 9009647, which PET-MAD relaxed first."], "structure_relaxed_by_PET_MAD": {"cell_angstrom": [[-4.592, 2.651, 0.0], [-1.531, -7.954, 0.0], [0.0, 0.0, 35.509]], "elements": ["Ti", "Ti", "Ti", "Ti", "Ti", "C", "C", "C", "C", "C", "Ti", "Ti", "Ti", "Ti", "Ti", "C", "C", "C", "C", "C", "Ti", "Ti", "Ti", "Ti", "Ti", "Si", "Si", "Si", "Si", "Si", "Ti", "Ti", "Ti", "Ti", "Ti", "C", "C", "C", "C", "C", "Ti", "Ti", "Ti", "Ti", "Ti", "C", "C", "C", "C", "C", "Ti", "Ti", "Ti", "Ti", "Ti", "Si", "Si", "Si", "Si", "Si", "Mo", "Mo", "Mo", "Mo", "Mo", "Mo", "Mo", "Mo", "Mo", "Mo", "Mo", "Mo", "Mo", "Mo", "Mo", "Mo", "Mo", "Mo", "Mo", "Mo", "Mo", "Mo", "Mo", "Mo"], "positions_angstrom": [[-1.53, -6.186, 5.5], [-4.591, -0.883, 5.5], [-3.06, -3.534, 5.5], [-4.591, -6.186, 5.5], [-1.53, -0.883, 5.5], [-4.591, -4.418, 6.531], [-3.061, -1.767, 6.531], [-1.53, -4.418, 6.531], [-3.061, -7.069, 6.531], [-4.591, 0.885, 6.531], [-3.061, -5.302, 7.865], [-1.53, -2.651, 7.865], [-4.592, -2.651, 7.865], [-6.122, -5.302, 7.865], [-3.061, 0.001, 7.865], [-1.53, -6.186, 9.128], [-4.592, -0.883, 9.128], [-3.061, -3.534, 9.128], [-4.592, -6.186, 9.128], [-1.53, -0.883, 9.128], [-4.592, -4.418, 10.231], [-3.061, -1.767, 10.231], [-1.531, -4.418, 10.231], [-3.061, -7.07, 10.231], [-4.592, 0.884, 10.231], [-3.062, -5.303, 12.272], [-1.531, -2.651, 12.272], [-4.592, -2.651, 12.272], [0.0, 0.0, 12.272], [-3.062, 0.0, 12.272], [-4.589, -4.416, 14.303], [-3.059, -1.763, 14.307], [-1.527, -4.417, 14.304], [-1.528, 0.886, 14.308], [-4.591, 0.888, 14.307], [-1.526, -6.189, 15.407], [-4.591, -0.88, 15.414], [-3.055, -3.534, 15.408], [-4.592, -6.186, 15.413], [-1.531, -0.882, 15.418], [-3.062, -5.304, 16.71], [-1.527, -2.646, 16.708], [-4.585, -2.644, 16.71], [-6.121, -5.309, 16.713], [-3.067, 0.013, 16.72], [-4.571, -4.426, 17.963], [-3.085, -1.766, 18.004], [-1.513, -4.424, 17.984], [-3.082, -7.056, 18.011], [-4.582, 0.89, 18.037], [-1.5, -6.222, 19.053], [-4.607, -0.864, 19.121], [-3.027, -3.55, 19.089], [-3.06, 1.82, 19.152], [-1.579, -0.881, 19.088], [-2.227, -5.041, 21.19], [-1.522, -2.573, 21.238], [-4.556, -3.821, 21.27], [-2.05, -8.076, 21.306], [-3.064, 0.126, 21.159], [-6.052, -7.542, 23.241], [-5.538, -4.895, 23.397], [-6.614, -10.175, 23.237], [-8.356, -6.256, 23.281], [-7.885, -3.613, 23.157], [-8.923, -8.856, 23.241], [-7.474, -8.214, 25.512], [-6.979, -5.56, 25.53], [-6.462, -2.886, 25.484], [-5.183, -9.531, 25.495], [-4.656, -6.894, 25.53], [-4.147, -4.233, 25.533], [-6.074, -7.547, 27.787], [-5.564, -4.896, 27.787], [-6.584, -10.199, 27.787], [-8.37, -6.222, 27.787], [-7.86, -3.57, 27.787], [-8.881, -8.873, 27.787], [-7.478, -8.21, 30.009], [-6.967, -5.559, 30.009], [-6.457, -2.907, 30.009], [-5.181, -9.536, 30.009], [-4.671, -6.884, 30.009], [-4.161, -4.233, 30.009]]}, "structure_relaxed_by_DFT": {"cell_angstrom": [[-4.592, 2.651, 0.0], [-1.531, -7.954, 0.0], [0.0, 0.0, 35.509]], "elements": ["Ti", "Ti", "Ti", "Ti", "Ti", "C", "C", "C", "C", "C", "Ti", "Ti", "Ti", "Ti", "Ti", "C", "C", "C", "C", "C", "Ti", "Ti", "Ti", "Ti", "Ti", "Si", "Si", "Si", "Si", "Si", "Ti", "Ti", "Ti", "Ti", "Ti", "C", "C", "C", "C", "C", "Ti", "Ti", "Ti", "Ti", "Ti", "C", "C", "C", "C", "C", "Ti", "Ti", "Ti", "Ti", "Ti", "Si", "Si", "Si", "Si", "Si", "Mo", "Mo", "Mo", "Mo", "Mo", "Mo", "Mo", "Mo", "Mo", "Mo", "Mo", "Mo", "Mo", "Mo", "Mo", "Mo", "Mo", "Mo", "Mo", "Mo", "Mo", "Mo", "Mo", "Mo"], "positions_angstrom": [[-1.53, -6.186, 5.5], [-4.591, -0.883, 5.5], [-3.06, -3.534, 5.5], [-4.591, -6.186, 5.5], [-1.53, -0.883, 5.5], [-4.591, -4.418, 6.531], [-3.061, -1.767, 6.531], [-1.53, -4.418, 6.531], [-3.061, -7.069, 6.531], [-4.591, 0.885, 6.531], [-3.061, -5.302, 7.865], [-1.53, -2.651, 7.865], [-4.592, -2.651, 7.865], [-6.122, -5.302, 7.865], [-3.061, 0.001, 7.865], [-1.53, -6.186, 9.128], [-4.592, -0.883, 9.128], [-3.061, -3.534, 9.128], [-4.592, -6.186, 9.128], [-1.53, -0.883, 9.128], [-4.592, -4.418, 10.231], [-3.061, -1.767, 10.231], [-1.531, -4.418, 10.231], [-3.061, -7.07, 10.231], [-4.592, 0.884, 10.231], [-3.062, -5.303, 12.272], [-1.531, -2.651, 12.272], [-4.592, -2.651, 12.272], [0.0, 0.0, 12.272], [-3.062, 0.0, 12.272], [-4.59, -4.423, 14.297], [-3.061, -1.768, 14.301], [-1.528, -4.422, 14.301], [-1.533, 0.88, 14.301], [-4.594, 0.881, 14.302], [-1.532, -6.191, 15.401], [-4.592, -0.884, 15.408], [-3.06, -3.536, 15.403], [-4.594, -6.189, 15.408], [-1.532, -0.886, 15.412], [-3.058, -5.306, 16.672], [-1.532, -2.65, 16.679], [-4.584, -2.656, 16.676], [-6.125, -5.311, 16.675], [-3.07, -0.001, 16.685], [-4.574, -4.422, 17.927], [-3.082, -1.773, 17.97], [-1.519, -4.423, 17.952], [-3.081, -7.063, 17.974], [-4.586, 0.881, 18.003], [-1.505, -6.211, 19.006], [-4.604, -0.882, 19.08], [-3.04, -3.55, 19.061], [-3.044, 1.811, 19.081], [-1.58, -0.888, 19.048], [-2.302, -5.077, 21.134], [-1.528, -2.58, 21.18], [-4.625, -3.722, 21.195], [-1.995, -8.056, 21.225], [-3.055, 0.147, 21.11], [-6.046, -7.565, 23.211], [-5.533, -4.893, 23.353], [-6.612, -10.175, 23.226], [-8.332, -6.255, 23.244], [-7.882, -3.62, 23.192], [-8.93, -8.879, 23.194], [-7.476, -8.207, 25.486], [-6.976, -5.574, 25.496], [-6.46, -2.902, 25.46], [-5.182, -9.538, 25.458], [-4.661, -6.889, 25.493], [-4.141, -4.227, 25.51], [-6.073, -7.549, 27.733], [-5.563, -4.898, 27.733], [-6.584, -10.2, 27.733], [-8.37, -6.223, 27.733], [-7.859, -3.572, 27.733], [-8.88, -8.875, 27.733], [-7.477, -8.212, 29.956], [-6.966, -5.56, 29.956], [-6.456, -2.909, 29.956], [-5.18, -9.537, 29.956], [-4.67, -6.886, 29.956], [-4.16, -4.235, 29.956]]}, "run_times": ["search of a film's placings with PET-MAD (84 atoms): 56 s on 16 vCPUs (Intel Xeon).", "r²SCAN+rVV10 relaxation of a slab, 5 runs (24 to 84 atoms): 35 to 546 s each on 16 vCPUs (AMD EPYC)."]}